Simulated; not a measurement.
{"material": "amorphous Sn₄₈In₃₀Ga₂₂ oxide", "nominal_atomic_percent": {"Ga": 8.03, "In": 10.95, "O": 63.5, "Sn": 17.52}, "how_its_cells_were_made": "The learned potential PET-MAD-S 1.6 cooled 6 melts of about 100 atoms (starting temperature 3500 to 4000 K) at 77 to 88 K/ps, with its pressure corrected to DFT's, to 45% of their starting temperature, and then to 300 K in a few ps. VASP, in r²SCAN+rVV10 without spin, then relaxed each glass's atoms and volume at 0 K. Springs kept the hot anions from pairing. So fast a quench leaves more disorder than a real glass has, and the composition may really crystallise or unmix.", "cell": "Number 1 of 6. One cell's values scatter about the glass's.", "atoms_in_the_cell": {"Ga": 8, "In": 10, "O": 61, "Sn": 17}, "structure": {"method": "A learned potential's quench, last relaxed in r²SCAN+rVV10 by our DFT code.", "cubic_cell_side_angstrom": 10.843, "positions_angstrom": {"Ga": [[4.71, 7.92, 5.09], [4.47, 6.56, 0.66], [6.71, 6.95, 2.21], [1.67, 5.44, 10.58], [5.73, 9.73, 0.51], [7.43, 2.46, 6.86], [0.2, 10.63, 8.19], [10.42, 2.28, 6.71]], "In": [[4.59, 3.58, 8.56], [0.43, 0.47, 1.3], [3.54, 0.18, 2.8], [2.88, 1.29, 6.34], [5.54, 2.43, 4.09], [8.85, 2.34, 3.68], [1.51, 8.05, 2.94], [10.66, 7.18, 8.59], [5.8, 10.73, 7.02], [7.92, 8.75, 9.03]], "O": [[5.76, 7.92, 0.93], [2.04, 3.84, 2.55], [3.96, 7.45, 9.86], [1.42, 1.2, 8.3], [7.08, 4.34, 7.11], [1.21, 7.15, 10.2], [5.43, 9.68, 5.02], [6.76, 6.79, 9.08], [1.36, 4.35, 9.1], [6.08, 9.07, 8.14], [3.73, 1.53, 4.31], [0.53, 3.82, 6.41], [9.47, 10.38, 9.1], [10.76, 6.79, 2.4], [10.15, 1.76, 0.01], [3.83, 8.32, 6.9], [5.38, 10.29, 2.27], [10.36, 3.98, 3.71], [0.16, 8.67, 4.89], [9.28, 7.68, 10.21], [3.64, 2.55, 10.16], [7.88, 8.66, 2.54], [5.78, 6.83, 6.32], [8.64, 6.36, 4.86], [3.29, 3.14, 7.11], [6.09, 4.13, 9.74], [7.04, 1.75, 0.28], [8.47, 4.15, 10.49], [3.31, 5.06, 0.42], [5.88, 1.79, 6.09], [8.86, 2.49, 5.73], [5.93, 6.94, 3.88], [9.08, 7.96, 7.41], [5.84, 5.42, 1.38], [6.8, 4.0, 4.24], [4.05, 0.55, 7.96], [2.47, 1.29, 1.28], [2.63, 5.0, 5.17], [4.05, 10.13, 10.62], [2.98, 7.76, 1.46], [1.0, 8.97, 8.03], [0.05, 9.26, 1.47], [1.71, 10.19, 3.07], [9.49, 2.45, 8.37], [10.19, 0.76, 3.17], [7.19, 1.16, 8.19], [7.37, 10.04, 10.63], [3.89, 5.52, 8.04], [1.16, 6.62, 7.0], [8.36, 3.6, 2.11], [1.2, 1.84, 5.01], [8.37, 6.32, 1.62], [1.48, 10.33, 10.33], [7.14, 1.16, 3.52], [2.89, 7.82, 4.53], [10.43, 0.38, 6.48], [5.13, 2.83, 1.96], [8.21, 9.81, 5.14], [2.11, 10.28, 5.76], [0.19, 4.61, 0.55], [9.69, 5.28, 8.55]], "Sn": [[10.33, 3.62, 9.74], [5.0, 7.28, 8.15], [9.41, 8.04, 1.3], [1.37, 3.74, 4.4], [0.47, 10.81, 4.66], [7.72, 5.11, 8.9], [6.76, 3.62, 0.83], [3.32, 3.17, 1.26], [9.81, 5.01, 2.12], [2.95, 0.76, 9.63], [9.14, 8.14, 5.48], [1.93, 8.35, 6.3], [2.14, 4.85, 7.13], [8.35, 1.01, 9.87], [2.51, 8.64, 10.57], [6.9, 10.06, 3.65], [6.87, 5.59, 5.29]]}}, "density": {"method": "The volume that VASP's r²SCAN+rVV10 gave after the learned potential's quench.", "known_error": "It was 4% from the measured density (root mean square) in 45 oxide glasses and dense films.", "g_per_cm3": 6.12}, "thermal_conductivity": {"method": "Calculated by the harmonic theory of Allen and Feldman, in r²SCAN+rVV10 without spin, by our plane-wave PAW DFT code. That relaxed the cell's atoms again at its volume, to 0.003 eV/Å, and found its force constants by perturbation theory, at 500 eV and Γ. They were interpolated to 4×4×4 wavevectors, with the long-ranged forces of the Born charges. A mode's diffusivity sums its couplings to the others by the heat flux, and we gave that sum's delta function a Gaussian's standard deviation of 1 meV, which is four spacings of the lower half of the modes. The modes have Bose–Einstein statistics, and the structure is frozen at every temperature. Anharmonicity, the long free paths of sound waves, any electrons' heat and a film's interfaces are left out.", "known_error": "It usually reads low, and it failed its check on films. For about 55 bulk oxide glasses at room temperature, it gave a median 0.8 of the measured value, and 0.65 to 1.1 for eight in ten. About a quarter of those were measured as diffusivities, which we multiplied by our own heat capacities. For 19 oxide and nitride films the median was 0.8 too, but that range was 0.5 to 1.6, and it predicted the changes between one laboratory's films no better than assuming none. In–Zn and In–Ga–Zn oxides read 0.45 to 0.75, and no oxide of Hf or Zr could be checked. Other temperatures are nearly unchecked, and the cold values can be much lower still, as Si₃N₄'s was at 100 K.", "at_300_k_w_per_m_k": 0.772, "along_x_y_and_z_at_300_k_w_per_m_k": [0.735, 0.795, 0.785], "by_temperature_w_per_m_k": {"100 K": 0.454, "150 K": 0.586, "200 K": 0.672, "250 K": 0.731, "300 K": 0.772, "400 K": 0.822, "500 K": 0.85, "600 K": 0.867}}, "dielectric_response": {"method": "Perturbation theory in r²SCAN+rVV10 by our DFT code, on a shifted 2×2×2 mesh, with the ions' part from the harmonic modes at Γ. One soft mode can dominate that part in a cell.", "known_error": "These weren't themselves checked against measurements. In 356 oxide cells both constants were a median 2% above those of a method in VASP, whose static constant erred by about 25% against measured oxides. That one was 1.6 to 1.8 times too high for five of nine films with much La or Zr, and only 0.4 to 0.6 of the four highest measured constants, those of Nb₂O₅, SrTa₂O₆, LaLuO₃ and a bismuth borate.", "electronic_dielectric_constant": 4.08, "static_dielectric_constant": 13.1, "mean_born_charges_e": {"Ga": 3.02, "In": 3.31, "O": -2.04, "Sn": 3.96}}, "run_times": ["r²SCAN+rVV10 relaxation, perturbation theory with a field and Allen–Feldman sums in our DFT code (96 atoms): 655 s on 16 vCPUs (AMD EPYC)."]}